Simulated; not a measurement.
{"series": "The residual resistivity of aluminides with a long-range order of about 0.75", "what_changes": "the compound", "about": "These values are gathered from the members' own records, and the series may have further members that aren't given here. A pair of members is compared in the methods that have both. The methods disagree on it if two put it in opposite orders, each by more than any stated margin, and it's otherwise too close to tell if one is within that margin. Signs are counted likewise. A percentage is null where the mean size is within the margin. Agreement between methods doesn't show that they're right.", "quantities": [{"quantity": "the residual resistivity, in µΩ·cm", "methods_and_checks": ["The Kubo–Greenwood formula on plane-wave DFT in VASP, with our own extrapolation from an added scattering rate η to none, in three random supercells of about 200 sites, with their atoms at rest after relaxations by a learned potential and then PBEsol. The cells' scatter leaves a value unsure by several per cent or more, in all the methods alike, so close members' order is unsure. We didn't calculate whether a crystal would hold so much disorder. We compared about 680 of our results with about 3 defects for each 100 sites, in PBEsol, with the dilute limit by another method and program, which they needn't match exactly. In hosts with ample carriers, about 530 defects with no spin gave a median of 0.99 times that limit, with four fifths between 0.78 and 1.22 times, and all between 0.3 and 2.5. Another 70 weak scatterers, whose limit is under 5 µΩ·cm, gave 0.8 to 2.3 times, and 34 that were run with spin 0.2 to 1.9. In semimetals and other hosts with few carriers, 46 gave 0.1 to 3.3 times. That leaves out the cases that we call unresolved and ten whose guests lay in another place, and no larger amount was compared. The functionals share these errors, so their spread is no bound on them. This method narrowly passed its lab check on crystals. r²SCAN (or PBEsol, for three with moments) was off by a factor of 1.32 on average, where our limit for passing is 1.35, against the measured residual resistivities of 21 crystals with 2 to 26% of vacancies or solutes. It gave 0.6 to 1.3 times the measured value, but 3.5 times for one nitride whose perfect crystal is unstable. It put in the right order all ten pairs that differ only in amount, and whose measured values differ by over 20%. None had interstitials or exchanged atoms, and none was of NiAl, TiN, Ru, Mo, Rh or Ir."], "members": [{"member": "Al2Ca (C15), at 0.76", "r²SCAN": 89.0, "PBEsol": 82.4, "LDA": 82.5}, {"member": "Al2La (C15), at 0.76", "note": "It rests on only 2 of the three cells. In the relaxation up to 15% of a cell's atoms on sites moved by over 0.6 Å, so the lattice has partly rebuilt itself, and the name says only how it began.", "r²SCAN": 146.0, "PBEsol": 135.0, "LDA": 133.0}, {"member": "Al2Lu (C15), at 0.76", "r²SCAN": 116.0, "PBEsol": 115.0, "LDA": 117.0}, {"member": "Al2Sc (C15), at 0.76", "r²SCAN": 123.0, "PBEsol": 124.0, "LDA": 126.0}, {"member": "Al2Ti (space group Cmmm), at 0.74", "note": "Its moments began parallel, and its electrons' spins never flip. Unaligned moments or spin–orbit coupling could raise the value. r²SCAN tends to overestimate metals' moments. The perfect crystal should give zero, but gives 14 µΩ·cm in PBEsol and 14 µΩ·cm in LDA, as the fit can take low transitions between a crystal's own bands for scattering. But these cells' spectrum in PBEsol is flat on average up to 0.3 eV, and each method's value is within 10% of what its lowest 0.05 eV gives with no fit, so the fit probably doesn't err so here.", "PBEsol": 144.0, "r²SCAN": 147.0, "LDA": 145.0}, {"member": "Al2Y (C15), at 0.76", "r²SCAN": 147.0, "PBEsol": 144.0, "LDA": 144.0}, {"member": "Al3Hf (D022), at 0.75", "note": "Spin–orbit coupling, which these values lack, raised the resistivity of a lone defect of their sort by 15% in our other runs.", "r²SCAN": 130.0, "PBEsol": 132.0, "LDA": 134.0}, {"member": "Al3Ir (space group P6_3/mmc), at 0.75", "note": "Even with no defects, the shaken crystal's atoms ended 0.17 Å (rms) from the sites that another functional gave, so the host is unstable, or its structure depends on the functional. Its own distortion is in these values and in the perfect crystal's. In the relaxation up to 14% of a cell's atoms on sites moved by over 0.6 Å, so the lattice has partly rebuilt itself, and the name says only how it began.", "r²SCAN": 226.0, "PBEsol": 208.0, "LDA": 205.0}, {"member": "Al3Li (L12), at 0.74", "r²SCAN": 19.1, "PBEsol": 18.2, "LDA": 18.1}, {"member": "Al3Lu (L12), at 0.74", "r²SCAN": 81.4, "PBEsol": 80.9, "LDA": 82.6}, {"member": "Al3Nb (D022), at 0.75", "note": "The perfect crystal should give zero, but gives 37 µΩ·cm in r²SCAN, 58 µΩ·cm in PBEsol and 57 µΩ·cm in LDA, as the fit can take low transitions between a crystal's own bands for scattering. But these cells' spectrum in PBEsol is flat on average up to 0.3 eV, and each method's value is within 10% of what its lowest 0.05 eV gives with no fit, so the fit probably doesn't err so here. The perfect crystal has few or slow carriers, which so few k-points sample poorly, so with few or weak defects the value may be off severalfold.", "r²SCAN": 240.0, "PBEsol": 232.0, "LDA": 232.0}, {"member": "Al3Ni (space group Pnma), at 0.75", "r²SCAN": 63.0, "PBEsol": 57.5, "LDA": 55.9}, {"member": "Al3Sc (L12), at 0.74", "r²SCAN": 88.1, "PBEsol": 89.0, "LDA": 91.1}, {"member": "Al3Ta (D022), at 0.75", "note": "The perfect crystal should give zero, but gives 67 µΩ·cm in r²SCAN, 23 µΩ·cm in PBEsol and 28 µΩ·cm in LDA, as the fit can take low transitions between a crystal's own bands for scattering. This value may be too high by about as much. The perfect crystal has few or slow carriers, which so few k-points sample poorly, so with few or weak defects the value may be off severalfold. Spin–orbit coupling, which these values lack, raised the resistivity of a lone defect of their sort by 147% in our other runs.", "r²SCAN": 219.0, "PBEsol": 210.0, "LDA": 211.0}, {"member": "Al3Ti (D022), at 0.75", "note": "Its moments began parallel, and its electrons' spins never flip. Unaligned moments or spin–orbit coupling could raise the value. r²SCAN tends to overestimate metals' moments.", "PBEsol": 160.0, "r²SCAN": 159.0, "LDA": 162.0}, {"member": "Al3V (D022), at 0.75", "note": "Its moments began parallel, and its electrons' spins never flip. Unaligned moments or spin–orbit coupling could raise the value. r²SCAN tends to overestimate metals' moments. The perfect crystal should give zero, but gives 160 µΩ·cm in PBEsol, 110 µΩ·cm in r²SCAN and 150 µΩ·cm in LDA, as the fit can take low transitions between a crystal's own bands for scattering. But these cells' spectrum in PBEsol is flat on average up to 0.3 eV, and each method's value is within 10% of what its lowest 0.05 eV gives with no fit, so the fit probably doesn't err so here. The perfect crystal has few or slow carriers, which so few k-points sample poorly, so with few or weak defects the value may be off severalfold. ", "PBEsol": 250.0, "r²SCAN": 275.0, "LDA": 250.0}, {"member": "Al3Y (D019), at 0.75", "note": "In the relaxation up to 14% of a cell's atoms on sites moved by over 0.6 Å, so the lattice has partly rebuilt itself, and the name says only how it began.", "r²SCAN": 102.0, "PBEsol": 102.0, "LDA": 103.0}, {"member": "Al3Zr (D023), at 0.74", "r²SCAN": 149.0, "PBEsol": 147.0, "LDA": 147.0}, {"member": "Al3Zr (L12), at 0.74", "r²SCAN": 107.0, "PBEsol": 107.0, "LDA": 108.0}, {"member": "Al4Ca (space group I4/mmm), at 0.75", "note": "In the relaxation up to 22% of a cell's atoms on sites moved by over 0.6 Å, so the lattice has partly rebuilt itself, and the name says only how it began. A cell changed its shape by 4%, which a film's surroundings might not allow.", "r²SCAN": 116.0, "PBEsol": 100.0, "LDA": 101.0}, {"member": "Al5Mo (space group R-3c), at 0.74", "r²SCAN": 227.0, "PBEsol": 220.0, "LDA": 220.0}, {"member": "Al5W (space group P6_322), at 0.74", "r²SCAN": 178.0, "PBEsol": 175.0, "LDA": 175.0}, {"member": "Al6Re (space group Cmcm), at 0.75", "note": "Even with no defects, the shaken crystal's atoms ended 0.09 Å (rms) from the sites that another functional gave, though it has no imaginary phonon in our other runs. ", "r²SCAN": 169.0, "PBEsol": 162.0, "LDA": 161.0}, {"member": "Al8Mo3 (space group C2/m), at 0.75", "note": "Above about 300 µΩ·cm, localisation and the functionals' too small gaps matter, so the true value may be far higher. The perfect crystal should give zero, but gives 700 µΩ·cm in r²SCAN, 860 µΩ·cm in PBEsol and 860 µΩ·cm in LDA, as the fit can take low transitions between a crystal's own bands for scattering. But these cells' spectrum in PBEsol is flat on average up to 0.3 eV, and each method's value is within 10% of what its lowest 0.05 eV gives with no fit, so the fit probably doesn't err so here. The perfect crystal has few or slow carriers, which so few k-points sample poorly, so with few or weak defects the value may be off severalfold. A cell changed its shape by 4%, which a film's surroundings might not allow.", "r²SCAN": 429.0, "PBEsol": 390.0, "LDA": 385.0}, {"member": "AuAl (space group P2_1/m), at 0.76", "note": "Even with no defects, the shaken crystal's atoms ended 0.04 Å (rms) from the sites that another functional gave, so the host is unstable, or its structure depends on the functional. Its own distortion is in these values and in the perfect crystal's. A cell changed its shape by 6%, which a film's surroundings might not allow.", "r²SCAN": 59.3, "PBEsol": 54.1, "LDA": 53.9}, {"member": "AuAl2 (fluorite), at 0.74", "note": "Spin–orbit coupling, which these values lack, raised the resistivity of a lone defect of their sort by 41% in our other runs.", "r²SCAN": 29.4, "PBEsol": 27.1, "LDA": 26.9}, {"member": "CoAl (CsCl type), at 0.75", "note": "Its moments began parallel, and its electrons' spins never flip. Unaligned moments or spin–orbit coupling could raise the value, perhaps severalfold, as in r²SCAN one spin conducts 8 times as well as the other. r²SCAN tends to overestimate metals' moments. The methods differ by over 30%. It rests on only 2 of the three cells.", "PBEsol": 128.0, "r²SCAN": 94.9, "LDA": 140.0}, {"member": "Cu2Al3 (D513), at 0.75", "note": "A cell changed its shape by 5%, which a film's surroundings might not allow.", "r²SCAN": 40.2, "PBEsol": 36.1, "LDA": 35.4}, {"member": "Cu3Al (space group Pmmn), at 0.75", "r²SCAN": 12.2, "PBEsol": 11.7, "LDA": 11.4}, {"member": "CuAl (space group C2/m), at 0.76", "r²SCAN": 25.7, "PBEsol": 24.3, "LDA": 24.0}, {"member": "CuAl2 (θ phase), at 0.74", "r²SCAN": 17.2, "PBEsol": 15.3, "LDA": 14.7}, {"member": "HfAl (CrB type), at 0.75", "note": "A cell changed its shape by 4%, which a film's surroundings might not allow.", "r²SCAN": 162.0, "PBEsol": 156.0, "LDA": 154.0}, {"member": "IrAl (CsCl type), at 0.75", "note": "Spin–orbit coupling, which these values lack, raised the resistivity of a lone defect of their sort by 46% in our other runs. A cell changed its shape by 7%, which a film's surroundings might not allow.", "r²SCAN": 230.0, "PBEsol": 217.0, "LDA": 213.0}, {"member": "LiAl (B32), at 0.75", "r²SCAN": 103.0, "PBEsol": 92.3, "LDA": 91.1}, {"member": "Mo3Al (A15), at 0.75", "r²SCAN": 118.0, "PBEsol": 116.0, "LDA": 116.0}, {"member": "Nb3Al (A15), at 0.75", "note": "The perfect crystal should give zero, but gives 9.8 µΩ·cm in r²SCAN, 10 µΩ·cm in PBEsol and 11 µΩ·cm in LDA, as the fit can take low transitions between a crystal's own bands for scattering. This value may be too high by about as much. In our other runs this crystal has imaginary harmonic phonons in PBEsol, though those hadn't converged with their meshes, and the perfect supercell's atoms moved little here. ", "r²SCAN": 85.0, "PBEsol": 83.0, "LDA": 82.1}, {"member": "Ni2Al3 (D513), at 0.75", "r²SCAN": 72.5, "PBEsol": 65.9, "LDA": 64.5}, {"member": "Ni3Al (L12), at 0.74", "PBEsol": 73.7, "r²SCAN": 53.4, "LDA": 76.2}, {"member": "Ni5Al3 (space group Cmmm), at 0.76", "note": "The perfect crystal should give zero, but gives 8.8 µΩ·cm in r²SCAN, 9.5 µΩ·cm in PBEsol and 9.3 µΩ·cm in LDA, as the fit can take low transitions between a crystal's own bands for scattering. This value may be too high by about as much. A cell changed its shape by 4%, which a film's surroundings might not allow.", "r²SCAN": 82.7, "PBEsol": 79.3, "LDA": 77.3}, {"member": "NiAl (CsCl type), at 0.75", "r²SCAN": 38.1, "PBEsol": 36.3, "LDA": 35.4}, {"member": "Os2Al3 (Os2Al3 type), at 0.75", "note": "Its moments began parallel, and its electrons' spins never flip. Unaligned moments or spin–orbit coupling could raise the value. r²SCAN tends to overestimate metals' moments. Above about 300 µΩ·cm, localisation and the functionals' too small gaps matter, so the true value may be far higher. Spin–orbit coupling, which these values lack, raised the resistivity of a lone defect of their sort by 25% in our other runs. ", "PBEsol": 355.0, "r²SCAN": 397.0, "LDA": 344.0}, {"member": "OsAl (CsCl type), at 0.75", "note": "Its moments began parallel, and its electrons' spins never flip. Unaligned moments or spin–orbit coupling could raise the value. r²SCAN tends to overestimate metals' moments. Spin–orbit coupling, which these values lack, raised the resistivity of a lone defect of their sort by 22% in our other runs. ", "PBEsol": 145.0, "r²SCAN": 153.0, "LDA": 143.0}, {"member": "Pd2Al3 (D513), at 0.75", "r²SCAN": 67.9, "PBEsol": 63.6, "LDA": 63.8}, {"member": "PdAl (B20), at 0.75", "r²SCAN": 90.4, "PBEsol": 89.1, "LDA": 88.3}, {"member": "Pt2Al3 (space group P-3m1), at 0.75", "note": "Spin–orbit coupling, which these values lack, raised the resistivity of a lone defect of their sort by 36% in our other runs.", "r²SCAN": 117.0, "PBEsol": 111.0, "LDA": 110.0}, {"member": "PtAl (B20), at 0.75", "note": "The perfect crystal should give zero, but gives 15 µΩ·cm in PBEsol and 14 µΩ·cm in LDA, as the fit can take low transitions between a crystal's own bands for scattering. This value may be too high by about as much. The perfect crystal has few or slow carriers, which so few k-points sample poorly, so with few or weak defects the value may be off severalfold. Spin–orbit coupling, which these values lack, raised the resistivity of a lone defect of their sort by 39% in our other runs.", "r²SCAN": 151.0, "PBEsol": 147.0, "LDA": 146.0}, {"member": "PtAl2 (fluorite), at 0.74", "note": "Spin–orbit coupling, which these values lack, raised the resistivity of a lone defect of their sort by 17% in our other runs.", "r²SCAN": 44.2, "PBEsol": 42.4, "LDA": 42.3}, {"member": "Re2Al (C11b), at 0.74", "note": "A cell changed its shape by 3%, which a film's surroundings might not allow.", "r²SCAN": 213.0, "PBEsol": 205.0, "LDA": 203.0}, {"member": "RhAl (CsCl type), at 0.75", "r²SCAN": 190.0, "PBEsol": 180.0, "LDA": 178.0}, {"member": "Ru2Al3 (Os2Al3 type), at 0.75", "note": "Its moments began parallel, and its electrons' spins never flip. Unaligned moments or spin–orbit coupling could raise the value. r²SCAN tends to overestimate metals' moments. Above about 300 µΩ·cm, localisation and the functionals' too small gaps matter, so the true value may be far higher. ", "PBEsol": 291.0, "r²SCAN": 324.0, "LDA": 287.0}, {"member": "RuAl (CsCl type), at 0.75", "note": "Its moments began parallel, and its electrons' spins never flip. Unaligned moments or spin–orbit coupling could raise the value. r²SCAN tends to overestimate metals' moments. ", "PBEsol": 163.0, "r²SCAN": 173.0, "LDA": 160.0}, {"member": "Sc2Al (space group P6_3/mmc), at 0.76", "note": "These cells have no spin, though r²SCAN gives their host or guest moments in some of our other runs. So r²SCAN's value may not be for its own lowest state.", "r²SCAN": 187.0, "PBEsol": 182.0, "LDA": 182.0}, {"member": "ScAl (CsCl type), at 0.75", "note": "Its moments began parallel, and its electrons' spins never flip. Unaligned moments or spin–orbit coupling could raise the value. r²SCAN tends to overestimate metals' moments.", "PBEsol": 153.0, "r²SCAN": 157.0, "LDA": 156.0}, {"member": "Ti3Al (D019), at 0.75", "note": "The perfect crystal should give zero, but gives 59 µΩ·cm in r²SCAN, 73 µΩ·cm in PBEsol and 75 µΩ·cm in LDA, as the fit can take low transitions between a crystal's own bands for scattering. But these cells' spectrum in PBEsol is flat on average up to 0.3 eV, and each method's value is within 10% of what its lowest 0.05 eV gives with no fit, so the fit probably doesn't err so here. The perfect crystal has few or slow carriers, which so few k-points sample poorly, so with few or weak defects the value may be off severalfold. These cells have no spin, though r²SCAN gives their host or guest moments in some of our other runs. So r²SCAN's value may not be for its own lowest state.", "r²SCAN": 202.0, "PBEsol": 187.0, "LDA": 183.0}, {"member": "TiAl (L10), at 0.75", "note": "These cells have no spin, though r²SCAN gives their host or guest moments in some of our other runs. So r²SCAN's value may not be for its own lowest state.", "r²SCAN": 133.0, "PBEsol": 129.0, "LDA": 128.0}, {"member": "YAl (CrB type), at 0.75", "r²SCAN": 192.0, "PBEsol": 178.0, "LDA": 177.0}, {"member": "Zr3Al (L12), at 0.74", "note": "The perfect crystal should give zero, but gives 11 µΩ·cm in PBEsol and 10 µΩ·cm in LDA, as the fit can take low transitions between a crystal's own bands for scattering. But these cells' spectrum in PBEsol is flat on average up to 0.3 eV, and each method's value is within 10% of what its lowest 0.05 eV gives with no fit, so the fit probably doesn't err so here.", "r²SCAN": 122.0, "PBEsol": 115.0, "LDA": 113.0}, {"member": "Zr4Al3 (space group P6/mmm), at 0.75", "r²SCAN": 160.0, "PBEsol": 150.0, "LDA": 148.0}, {"member": "ZrAl (CrB type), at 0.75", "note": "A cell changed its shape by 4%, which a film's surroundings might not allow.", "r²SCAN": 171.0, "PBEsol": 162.0, "LDA": 161.0}], "agreement": {"margin": 2.0, "all methods": {"on_each_member's_sign": {"agree": 59, "disagree": 0}, "on_each_pair's_order": {"agree": 1630, "disagree": 28, "too_close_to_tell": 53}}, "PBEsol against r²SCAN": {"on_each_member's_sign": {"agree": 59, "disagree": 0}, "on_each_pair's_order": {"agree": 1650, "disagree": 19, "too_close_to_tell": 42}, "mean_difference": -6.18, "mean_absolute_difference_as_percent_of_the_mean_size": 5.9, "mean_absolute_difference_in_changes_between_members_as_percent_of_their_mean_size": 11.1}, "LDA against r²SCAN": {"on_each_member's_sign": {"agree": 59, "disagree": 0}, "on_each_pair's_order": {"agree": 1630, "disagree": 28, "too_close_to_tell": 53}, "mean_difference": -6.7, "mean_absolute_difference_as_percent_of_the_mean_size": 6.9, "mean_absolute_difference_in_changes_between_members_as_percent_of_their_mean_size": 13.4}}}]}